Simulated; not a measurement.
{"formula": "Mo2C", "space_group": "P-31m", "property": "shifts of the vibrations at Γ with pressure", "method": {"name": "harmonic modes at Γ, from force constants by perturbation theory in r²SCAN, in cells with 2% less and more volume, with the shape and atoms relaxed", "program": "The DFT code, with our own scripts for the modes and their slopes", "known_error": "In our only test on a metal, Sb, the slope was nearly twice the measured one, while in 14 insulators without moments, half of 62 measured slopes, all under 10 cm⁻¹ per GPa, were met within 0.4."}, "notes": ["A Grüneisen parameter is −d ln ν/d ln V, and a slope is that times the frequency over the bulk modulus, both at zero pressure and 0 K.", "In our tests, two codes' Grüneisen parameters differed by up to 0.15 for lines above 170 cm⁻¹, and mostly by up to 0.4 for those from 90 to 150, and none under 90 was compared. For a line near 90 cm⁻¹ that pressure softens fast, they were −5.9 and −4.4.", "The k-points can move a metal's low modes far: in our tests a denser mesh raised one by half in one metal, and made a large imaginary one real in another."], "caution": "Some of these results are doubtful; see the notes after them.", "structure": {"cell": {"a": 5.214, "c": 4.756}, "sites": [["Mo", "6k", 0.3333, 0, 0.2485], ["C", "1a", 0, 0, 0], ["C", "2d", "1/3", "2/3", 0.5]], "relaxed_in": "r²SCAN", "starting_structure": "a calculated one from the Open Quantum Materials Database"}, "values": {"highest_mode_slope_cm-1_per_GPa": 3.7, "highest_mode_gruneisen_parameter": 1.71, "least_gruneisen_parameter_of_modes_from_50_cm-1": 0.77, "modes": [{"frequency_cm-1": 123, "symmetry": "Eg", "allowed_in": "Raman", "gruneisen_parameter": 2.8, "slope_cm-1_per_GPa": 1.1, "kinetic_energy_and_motion": "Mo 100%"}, {"frequency_cm-1": 149, "symmetry": "Eu", "allowed_in": "infrared", "gruneisen_parameter": 1.8, "slope_cm-1_per_GPa": 0.9, "kinetic_energy_and_motion": "Mo 97%"}, {"frequency_cm-1": 161, "symmetry": "A1g", "allowed_in": "Raman", "gruneisen_parameter": 2.7, "slope_cm-1_per_GPa": 1.4, "kinetic_energy_and_motion": "Mo 100%"}, {"frequency_cm-1": 173, "symmetry": "Eg", "allowed_in": "Raman", "gruneisen_parameter": 2.38, "slope_cm-1_per_GPa": 1.3, "kinetic_energy_and_motion": "Mo 99%"}, {"frequency_cm-1": 181, "symmetry": "A2g", "allowed_in": "neither Raman nor infrared", "gruneisen_parameter": 0.77, "slope_cm-1_per_GPa": 0.5, "kinetic_energy_and_motion": "Mo 91%"}, {"frequency_cm-1": 183, "symmetry": "A2u", "allowed_in": "infrared", "gruneisen_parameter": 0.82, "slope_cm-1_per_GPa": 0.5, "kinetic_energy_and_motion": "Mo 96%"}, {"frequency_cm-1": 203, "symmetry": "Eu", "allowed_in": "infrared", "gruneisen_parameter": 1.99, "slope_cm-1_per_GPa": 1.3, "kinetic_energy_and_motion": "Mo 97%"}, {"frequency_cm-1": 207, "symmetry": "Eg", "allowed_in": "Raman", "gruneisen_parameter": 2.16, "slope_cm-1_per_GPa": 1.4, "kinetic_energy_and_motion": "Mo 97%"}, {"frequency_cm-1": 246, "symmetry": "A1u", "allowed_in": "neither Raman nor infrared", "gruneisen_parameter": 2.08, "slope_cm-1_per_GPa": 1.6, "kinetic_energy_and_motion": "Mo 100%"}, {"frequency_cm-1": 318, "symmetry": "A1g", "allowed_in": "Raman", "gruneisen_parameter": 1.82, "slope_cm-1_per_GPa": 1.9, "kinetic_energy_and_motion": "Mo 100%"}, {"frequency_cm-1": 581, "symmetry": "A2g", "allowed_in": "neither Raman nor infrared", "gruneisen_parameter": 1.98, "slope_cm-1_per_GPa": 3.7, "kinetic_energy_and_motion": "C 91%; stretches Mo–C"}, {"frequency_cm-1": 603, "symmetry": "Eu", "allowed_in": "infrared", "gruneisen_parameter": 1.9, "slope_cm-1_per_GPa": 3.7, "kinetic_energy_and_motion": "C 91%; stretches Mo–C"}, {"frequency_cm-1": 610, "symmetry": "A2u", "allowed_in": "infrared", "gruneisen_parameter": 1.74, "slope_cm-1_per_GPa": 3.4, "kinetic_energy_and_motion": "C 97%; stretches Mo–C"}, {"frequency_cm-1": 625, "symmetry": "A2u", "allowed_in": "infrared", "gruneisen_parameter": 1.66, "slope_cm-1_per_GPa": 3.3, "kinetic_energy_and_motion": "C 93%; stretches Mo–C"}, {"frequency_cm-1": 652, "symmetry": "Eg", "allowed_in": "Raman", "gruneisen_parameter": 1.59, "slope_cm-1_per_GPa": 3.3, "kinetic_energy_and_motion": "C 96%; stretches Mo–C"}, {"frequency_cm-1": 667, "symmetry": "Eu", "allowed_in": "infrared", "gruneisen_parameter": 1.71, "slope_cm-1_per_GPa": 3.7, "kinetic_energy_and_motion": "C 97%; stretches Mo–C"}], "bulk_modulus_GPa": 310, "percent_change_of_axes_for_1_percent_of_volume": {"a": 0.35, "c": 0.31}}, "measured": ["Measured on Mo2C (phase not stated): bulk modulus 307 GPa.", "Measured on Mo2C (Pbcn): bulk modulus 307 GPa (by high-pressure x-ray diffraction)."], "ground_state": {"method": "r²SCAN", "program": "dft", "energy_above_hull_meV_per_atom": 19, "magnetic_order": "none"}, "notes_on_the_results": {"notes": ["If it's really a metal, free electrons largely hide the infrared lines.", "A separate calculation of its harmonic spectrum, by frozen waves, found no imaginary mode at its own wavevectors.", "The remaining notes are on the crystal's structure and ground state.", "The crystal lies 19 meV per atom above another structure of this formula, one from the Materials Project in space group Pbcn."]}, "run_times": {"this_property": ["r²SCAN relaxation in a fixed cell, 5 runs (9 atoms, 1,100 k-points): from 11 s to 28 s (both of those: 2 steps) on 16 vCPUs, summing to 86 s.", "r²SCAN DFPT Γ-point phonons with their ground state, 3 runs (9 atoms, 1,100 k-points): 8.3 to 9.4 min each on 16 vCPUs (AMD EPYC), summing to 27 min.", "Together these used 7.5 vCPU-hours."]}}